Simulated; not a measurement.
{"formula": "MgAlVO4", "space_group": "Imma", "property": "electronic permittivity and Born charges", "method": {"name": "HSE06 perturbation theory, with the ions held, on the structure from r²SCAN+U (U = 1 eV on V), in its magnetic order and averaged over that order's domains", "program": "dft", "known_error": "In our tests of HSE06 on 15 magnetic insulators, beside four in which it gave no value or didn't finish, the electronic permittivity was typically 6% from the measured one, and no crystal's mean error was much over 10%, except in two compounds of Eu, whose values were 20 and 51% too high."}, "notes": ["The indices and the reflectance, at normal incidence, hold well below the gap and above the vibrations, and the polarisability is by Clausius and Mossotti's relation. A single permittivity is a mean over directions, and the single index and the reflectance follow from the mean electronic permittivity. The principal indices are listed lowest first, and the birefringence is their spread.", "Tensors have x along a and y in the plane of a and b, and a Born tensor is that of the atom at its site's listed position, with a row for each direction of the field. An element's sites are numbered in the structure's order.", "The remaining notes are on the crystal's structure and ground state.", "In our tests on oxides, the gap in r²SCAN with a U missed measured ones by 0.5 eV on average, and was about as often too wide as too narrow.", "r²SCAN+U can choose the wrong magnetic order, or give one to a crystal that really has none."], "caution": "Some of these results are doubtful; see the notes after them.", "structure": {"cell": {"a": 5.832, "b": 5.8, "c": 8.196}, "sites": [["Mg", "4c", 0.25, 0.25, 0.25], ["Al", "4e", 0, 0.25, 0.6307], ["V", "4a", 0, 0, 0], ["O", "8h", 0, 0.0009, 0.2417], ["O", "8i", 0.2488, 0.25, 0.9982]], "relaxed_in": "r²SCAN+U (U = 1 eV on V)", "starting_structure": "a calculated one from the Alexandria database"}, "values": {"electronic_permittivity": 3.58, "refractive_index": 1.89, "principal_refractive_indices": [1.838, 1.913, 1.922], "birefringence": 0.083, "reflectance_below_the_gap": 0.095, "electronic_polarisability_Å3_per_formula_unit": 7.64, "electronic_permittivity_tensor": [[3.38, 0, 0], [0, 3.69, 0], [0, 0, 3.66]], "born_charges_e": [{"site": "Mg", "mean": 2.01, "tensor": [[1.98, 0, 0.35], [0, 2.03, 0], [0.55, 0, 2.01]]}, {"site": "Al", "mean": 3.05, "tensor": [[3.34, 0, 0], [0, 2.64, 0], [0, 0, 3.18]]}, {"site": "V", "mean": 3.16, "tensor": [[2.66, 0, 0], [0, 3.25, -0.22], [0, -0.18, 3.56]]}, {"site": "O1", "mean": -2.03, "tensor": [[-1.61, 0, 0], [0, -1.81, 0.24], [0, 0.26, -2.67]]}, {"site": "O2", "mean": -2.07, "tensor": [[-2.37, 0, 0.29], [0, -2.15, 0], [0.27, 0, -1.7]]}]}, "ground_state": {"method": "r²SCAN+U", "program": "dft", "energy_above_hull_meV_per_atom": 27, "magnetic_order": "antiferromagnetic"}, "notes_on_the_results": {"notes": ["Where the gap without exact exchange is narrow or closed, as it is here, HSE06's electronic permittivity can be far off.", "The structure's stability wasn't tested in HSE06. In r²SCAN+U a vibration at Γ is imaginary, at 262i cm⁻¹."]}, "run_times": {"this_property": ["HSE06 single point (28 atoms, 18 k-points, spin-polarised): 4.0 min on 16 vCPUs (AMD EPYC).", "HSE06 DFPT permittivity and Born charges with their ground state (28 atoms, 18 k-points, further k-points of its own for the field's response, spin-polarised): 5.2 min on 32 vCPUs (AMD EPYC).", "Together these used 3.9 vCPU-hours."]}}